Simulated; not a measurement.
{"step": "Al(CH3O)(CH3)2* → Al(CH3)2* + CH3O*", "face": "Al₃Ta(110)", "about": "Part of a network of reactions for the thermal atomic layer deposition of Al3Ta on itself. The slab was cut from the crystal at rev-vdW-DF2's lattice (a = 3.846, c = 8.550 Å), and is 8.1 Å thick, with its lowest 57% of atoms held and Al outermost. In rev-vdW-DF2 it had the lowest surface energy of 23 endings of 9 low-index faces that aren't polar, each in its smallest cell, at chemical potentials midway between those of the film's equilibria with its two neighbouring solids. In rev-vdW-DF2's tests of this slab with Cl, CO and an adatom, a finer k-mesh than the energies' moved an energy of adsorption by up to 0.01 eV (0.7%), a wider cell (where the site was the same) by 0.01 eV (0.6%), and more held layers by 0.04 eV (2.3%), where the percentages are of those energies' mean size.", "method": "Plane-wave PAW DFT in our DFT code. rev-vdW-DF2 made the structures and vibrations, from starts that learned potentials proposed, and r²SCAN+rVV10, optB88-vdW and RPBE are single points on those structures. optB88-vdW is close kin to rev-vdW-DF2, so their agreement shows little, and RPBE has no dispersion, so it binds large fragments too weakly. A star marks what is adsorbed. Each fragment is alone in its cell on a clean face, where a film that grows is crowded and rough. Energies are electronic, with no zero-point energy unless they say so. The slab is Al66Ta18, with its lowest 48 atoms held, in a cell of 1.40 nm² by 25 Å, with a dipole correction. Its k-mesh is 2×2 shifted for structures and 3×3 for energies, which are extrapolated from a Gaussian smearing of 0.2 eV. Each energy had a search for lower electronic states. rev-vdW-DF2's also tested for a magnet, and the other methods have spin only where it found one. Wavenumbers are with the slab held still, so by the reduced mass the stretch of a bond to one of its atoms is too low, by up to about half where that atom is much the lighter. Reactants and products are each at their lowest found, and apart, from runs that aren't among those timed here. Free molecules and solids were relaxed in rev-vdW-DF2 too, in cells and meshes of their own, and each method has one cutoff for them and the slab. Atoms count as bonded within 1.22 times the sum of their covalent radii plus 0.1 Å, and hollows of different stacking aren't told apart.", "search": "The learned potential PET-MAD began 18 scans and 40 guesses with the bonds half made, and refined the lowest, which it also tried at 24 other places. Another learned potential climbed from 32 copies of the lowest tops. DFT tried 2 of the lowest paths, and a lower one may exist. Moves between sites and conformers are taken to be faster than the step. One calculator jumped between all these structures, which is the likely cause of any warning on its trajectory's energy.", "known_errors": ["Against 15 barriers of small molecules on Ru, Rh, Ir and NiAl, derived from measurements (three are those of functionals that match molecular beams, one of them RPBE), the mean absolute error was 0.41 eV (46% of the mean size) in rev-vdW-DF2, 0.50 (55%) in r²SCAN+rVV10, 0.35 (39%) in optB88-vdW and 0.16 (18%) in RPBE. On average rev-vdW-DF2 put the 7 from the gas 0.56 eV (77%) too low, the 5 splittings on the surface 0.29 eV (31%) too low and the 3 recombinations 0.28 eV (22%) too high. In rev-vdW-DF2, 29 differences between them of over 0.2 eV (0.87 on average) were 58% off, and 86% had the right sign. So rev-vdW-DF2 missed our pass mark (0.2 eV and 25%, with differences under 50% off and 85% right in sign). RPBE met it. Trends between faces are barely tested. No measured case had a halogen, a precursor or a large ligand, or was on Mo or a silicide.", "In all 26 whole reactions that were checked against tabulated enthalpies (of metal halides, carbonyls and RuO₄), all four methods put the way from the gaseous precursor to the film too far uphill, by a mean 1.6 to 1.9 eV a molecule (47% to 57% of the mean size). Their spread doesn't show this error, and how it's shared among the steps is unknown.", "A random 162 steps were searched again on PET-MAD alone, about three times as hard and from another seed. In rev-vdW-DF2 its top was over 0.1 eV lower (about 14% of a typical barrier) in 24, and that much higher in 11. Only 10 of the lower ones were converged saddles that lead to the products, and those were at most 0.5 eV lower.", "As a test of the program alone, VASP made r²SCAN+rVV10 single points on the same structures for 1099 steps of smaller fragments without spin. Its barriers differed from our DFT code's by a mean 0.004 eV (0.6% of their mean size), and by at most 0.03."], "outcome": "The top is a saddle that was converged on DFT's forces, with a negative curvature along its mode. DFT relaxations from its two sides gave the structures before and after it. Those could stop at 0.05 eV/Å, so either may be a shelf and no true minimum.", "reaction_energy_eV": {"rev-vdW-DF2": 0.58, "r²SCAN+rVV10": 0.7, "optB88-vdW": 0.58, "RPBE": 0.5, "range": "0.20 eV, 34% of their mean size (0.12 eV without RPBE)", "signs": "agree"}, "in_rev-vdW-DF2": {"apart": {"Al(CH3O)(CH3)2*": "Al to 4 Al and 1 Ta; C to 1 Al; O to 1 Al", "Al(CH3)2*": "Al to 4 Al and 1 Ta", "CH3O*": "O to 2 Al"}, "along_the_path": {"before": {"eV_against_the_top_on_the_structures_mesh": -0.75, "parting_Al1–O14_Å": 1.88, "bonded": "Al to 4 Al and 1 Ta; C to 1 Al; O to 1 Al"}, "top": {"eV_against_the_top_on_the_structures_mesh": 0.0, "parting_Al1–O14_Å": 2.64, "bonded": "Al to 3 Al and 1 Ta; C to 1 Al; O to 2 Al"}, "after": {"eV_against_the_top_on_the_structures_mesh": -0.07, "parting_Al1–O14_Å": 3.29, "bonded": "Al to 3 Al and 1 Ta; C to 1 Al; O to 2 Al"}}, "at_the_top": {"bonds_to_the_slab_Å": {"Al1–Al(s)": [2.62, 2.87, 3.11], "Al1–Ta(s)": [2.71], "C6–Al(s)": [2.23], "O14–Al(s)": [1.9, 2.23]}, "own_bonds_Å": {"Al1–C2": 1.98, "Al1–C6": 2.18, "C10–O14": 1.45}, "bader_charge_e": -1.1, "bader_charges_e": {"Al1": 1.41, "C2": -0.69, "C6": -0.9, "C10": 0.44, "O14": -1.42}, "work_function_eV": {"clean": 4.01, "with_it": 3.67}, "d_band_centre_of_the_bonded_atoms_when_clean_eV": 0.47, "largest_move_of_a_slab_atom_Å": 0.15, "wavenumbers_cm-1": "152i 73 84 93 106 112 155 173 191 198 205 216 228 295 368 393 542 597 621 632 670 953 1129 1136 1174 1196 1384 1387 1396 1402 1409 1441 1445 2899 2909 2912 2955 2980 2981 2985 2997 3018"}}, "notes": ["No barrier was sought between the gas and its adsorbed state."], "run_times": ["a search for a fragment's poses with the learned potential PET-MAD (98 atoms): 1,369 s on 16 vCPUs (Intel Xeon).", "a search for a step's saddles with the learned potential PET-MAD (98 atoms): 860 s on 16 vCPUs (AMD EPYC).", "rev-vdW-DF2 search for a saddle and its ends in our DFT code, with the learned potential PET-MAD choosing the steps, 2 runs (98 atoms): 371 to 2,999 s each on 16 vCPUs (AMD EPYC).", "rev-vdW-DF2 relaxation of a slab in our DFT code (84 atoms): 35 s on 16 vCPUs (AMD EPYC).", "rev-vdW-DF2 single point on a slab in our DFT code, with a search for lower electronic states, 3 runs (84 to 98 atoms): 18 to 240 s each on 16 vCPUs (AMD EPYC).", "r²SCAN+rVV10 single point on a slab in our DFT code, with a search for lower electronic states, 2 runs (84 to 98 atoms): 126 to 403 s each on 16 vCPUs (AMD EPYC, Intel Xeon).", "optB88-vdW single point on a slab in our DFT code, with a search for lower electronic states, 2 runs (84 to 98 atoms): 29 to 53 s each on 16 vCPUs (AMD EPYC).", "RPBE single point on a slab in our DFT code, with a search for lower electronic states, 2 runs (84 to 98 atoms): 28 to 88 s each on 16 vCPUs (AMD EPYC, Intel Xeon).", "searches for saddles and their ends with a learned potential, and not DFT (98 atoms): 9 s on one shared H100.", "rev-vdW-DF2 force constants of an adsorbate by finite differences in our DFT code, 3 runs (98 atoms): 467 to 699 s each on 16 vCPUs (AMD EPYC, Intel Xeon)."]}